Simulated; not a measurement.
{"formula": "ScIn(AsO4)2", "space_group": "I-4m2", "property": "dielectric response", "method": {"name": "r²SCAN perturbation theory, at 0 K", "program": "dft", "known_error": "In our tests against measurements, in r²SCAN, electronic permittivities under 5, in transition metals' compounds, were typically 10% off (4 crystals), and static ones under 20 were 4% off (85, mostly measured at room temperature)."}, "notes": ["The indices and the reflectance, at normal incidence, hold well below the gap and above the vibrations, and the polarisability is by Clausius and Mossotti's relation. A single permittivity is a mean over directions, and the single index and the reflectance follow from the mean electronic permittivity. The principal indices are listed lowest first, and the birefringence is their spread.", "Tensors have x along a and y in the plane of a and b, and a Born tensor is that of the atom at its site's listed position, with a row for each direction of the field. An element's sites are numbered in the structure's order.", "The listed frequencies are harmonic, at Γ and transverse, with each degenerate set given once. Stability away from Γ wasn't calculated.", "The static permittivity is for a cell that keeps its shape, so it leaves out any part from a piezoelectric strain.", "The remaining notes are on the crystal's structure and ground state.", "The gap in r²SCAN is typically 20 to 30% too narrow, by our tests."], "values": {"static_permittivity": 11.4, "electronic_permittivity": 3.75, "ionic_permittivity": 7.63, "refractive_index": 1.94, "principal_refractive_indices": [1.89, 1.89, 2.03], "birefringence": 0.139, "reflectance_below_the_gap": 0.102, "electronic_polarisability_Å3_per_formula_unit": 16.2, "static_permittivity_tensor": [[10.4, 0, 0], [0, 10.4, 0], [0, 0, 13.3]], "electronic_permittivity_tensor": [[3.57, 0, 0], [0, 3.57, 0], [0, 0, 4.12]], "born_charges_e": [{"site": "Sc", "mean": 4.13, "tensor": [[4.05, 0, 0], [0, 4.05, 0], [0, 0, 4.27]]}, {"site": "In", "mean": 3.85, "tensor": [[3.79, 0, 0], [0, 3.79, 0], [0, 0, 3.97]]}, {"site": "As1", "mean": 3.57, "tensor": [[3.19, 0, 0], [0, 3.19, 0], [0, 0, 4.33]]}, {"site": "As2", "mean": 3.78, "tensor": [[3.54, 0, 0], [0, 3.54, 0], [0, 0, 4.27]]}, {"site": "O1", "mean": -1.88, "tensor": [[-2.36, 0, -0.49], [0, -1.07, 0], [-0.25, 0, -2.19]]}, {"site": "O2", "mean": -1.96, "tensor": [[-2.73, 0, -0.63], [0, -1.12, 0], [-0.53, 0, -2.02]]}], "infrared_active_frequencies_cm-1": [136, 149, 156, 226, 264, 278, 281, 305, 334, 433, 460, 526, 780, 837, 854, 888], "permittivity_that_each_adds": [0.46, 0.14, 0.32, 1.43, 1.2, 1.2, 1.08, 0.37, 0.28, 0.01, 0.26, 0.0, 0.66, 0.01, 0.2, 0.01], "other_optical_frequencies_cm-1": [90, 212, 212, 345, 401, 489, 878, 900], "highest_polar_longitudinal_frequency_cm-1": 938}, "structure": {"cell": {"a": 6.783, "c": 6.158}, "sites": [["Sc", "2a", 0, 0, 0], ["In", "2c", 0, 0.5, 0.25], ["As", "2b", 0, 0, 0.5], ["As", "2d", 0, 0.5, 0.75], ["O", "8i", 0.1831, 0, 0.6855], ["O", "8i", 0.3123, 0, 0.0701]], "relaxed_in": "r²SCAN", "starting_structure": "a calculated one from the Alexandria database"}, "ground_state": {"method": "r²SCAN", "program": "dft", "energy_above_hull_meV_per_atom": 15, "magnetic_order": "none"}, "notes_on_the_results": {"notes": ["Of the 7.63 that the ions add to the mean permittivity, 1.43 comes from the vibration at 226 cm⁻¹ (kinetic energy 29% O, 29% As, 28% In and 14% Sc), 1.20 from that at 278 cm⁻¹ (61% Sc and 26% O) and 1.20 from that at 264 cm⁻¹ (36% As, 32% O, 19% Sc and 13% In). The lowest vibration that adds 0.1 or more is at 136 cm⁻¹ (44% As, 33% In and 17% O), and adds 0.46. The polar vibrations' mean frequency, weighted by what each adds and taken over inverse squares, is 244 cm⁻¹.", "The lowest optical vibration's kinetic energy is 100% O, and the highest one's 100% O."]}, "run_times": {"this_property": ["r²SCAN DFPT Γ-point phonons, permittivity and Born charges with their ground state (12 atoms, 4×4×4 k-mesh, further k-points of its own for the field's response): 43 s on 16 vCPUs (Intel Xeon)."]}}